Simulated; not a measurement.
{"formula": "Pr4O4(PO4)Cl", "space_group": "Pmn2_1", "property": "phonon spectrum", "method": {"name": "harmonic phonons by finite displacements in r²SCAN", "program": "Our DFT code for the forces and phonopy 4.13 for the interpolation, with our own scripts for the force constants and sums", "known_error": "In our tests of r²SCAN on insulators without moments, the highest optical frequency at Γ, without any longitudinal shift, was typically 1.3% from the measured one (91 crystals) and the entropy at 298 K 1.2% (62), with nine in ten within about 6 and 4%, but one soft polar mode was 30% too low."}, "notes": ["The force constants are from frozen waves at 8 distinct wavevectors, on a superlattice that is at least 11 Å across.", "The LO–TO splitting is from Born charges and ε∞ found by perturbation theory in our DFT code with r²SCAN.", "The sums over the modes are given whether or not the crystal survives to each temperature, and leave out anharmonicity and thermal expansion.", "The sums also lack the part of the 4f electrons that are held in the core.", "An instability between the calculated wavevectors could be missed, as could a weak one to a uniform strain.", "The Debye temperature is that of a Debye spectrum with the same mean frequency, and can lie far from the usual one, which rests on the sound waves.", "The dispersion's lines are in the reciprocal axes of the conventional cell, and run from Γ up to the wave that doubles the primitive cell. A point with * is interpolated, which is least sure for the lowest branches, and can make a real mode imaginary. At ζ = 0 the longitudinal modes have their shift for that direction.", "Wavevectors q are in the reciprocal axes of the conventional cell.", "Our tests of these vibrations against measurement had no crystal with a partly filled 4f shell in the core.", "The remaining notes are on the crystal's structure and ground state.", "Pr is calculated as trivalent, with its 4f electrons held in the core, so their moment and levels are left out. Its PAW file is pslibrary's, regenerated with an added f projector that was set by agreement with VASP.", "Pr's filled 4f level can really lie above the anions' bands, and narrow the gap greatly.", "The gap in r²SCAN is usually too narrow, unless a real 4f level lies inside it."], "caution": "Some of these results are doubtful; see the notes after them.", "values": {"has_imaginary_modes": null, "highest_frequency_cm-1": 1075, "optical_frequencies_at_gamma_cm-1": [37, 43, 46, 56, 57, 76, 89, 94, 99, 108, 110, 116, 119, 123, 123, 130, 132, 132, 132, 140, 142, 147, 153, 160, 161, 174, 178, 178, 202, 205, 208, 211, 214, 221, 229, 235, 236, 248, 275, 295, 297, 306, 309, 310, 314, 333, 336, 339, 341, 377, 379, 381, 388, 416, 417, 445, 447, 452, 467, 469, 475, 478, 519, 549, 550, 557, 558, 562, 563, 572, 573, 589, 598, 939, 939, 991, 992, 1033, 1033, 1040, 1075], "frequencies_at_zone_boundary_cm-1": {"q = (1/2, 1/2, 1/2)": [15, 15, 44, 44, 82, 82, 85, 85, 93, 93, 98, 98, 101, 101, 106, 106, 113, 113, 113, 113, 123, 123, 138, 138, 164, 164, 166, 166, 192, 192, 200, 200, 201, 201, 211, 211, 219, 219, 227, 227, 248, 248, 345, 345, 349, 349, 355, 355, 360, 360, 390, 390, 401, 401, 420, 420, 428, 428, 433, 433, 449, 449, 490, 490, 495, 495, 515, 515, 532, 532, 558, 558, 574, 574, 591, 591, 941, 941, 1001, 1001, 1041, 1041, 1048, 1048], "q = (0, 1/2, 0)": [18, 39, 58, 60, 74, 75, 81, 83, 86, 89, 90, 93, 94, 101, 117, 119, 120, 126, 134, 136, 139, 148, 149, 155, 167, 169, 172, 173, 176, 179, 180, 180, 188, 189, 192, 211, 217, 220, 225, 226, 245, 248, 280, 281, 326, 331, 355, 356, 361, 372, 375, 378, 385, 389, 409, 410, 413, 420, 431, 440, 445, 445, 493, 511, 512, 517, 535, 541, 542, 547, 555, 557, 582, 583, 587, 595, 939, 939, 998, 1000, 1040, 1049, 1051, 1056], "q = (0, 1/2, 1/2)": [21, 21, 42, 42, 77, 77, 91, 91, 94, 94, 95, 95, 101, 101, 106, 106, 108, 108, 114, 114, 128, 128, 137, 137, 166, 166, 172, 172, 183, 183, 194, 194, 204, 204, 215, 215, 219, 219, 228, 228, 248, 248, 345, 345, 349, 349, 358, 358, 358, 358, 392, 392, 399, 399, 421, 421, 426, 426, 434, 434, 448, 448, 492, 492, 493, 493, 516, 516, 530, 530, 558, 558, 574, 574, 591, 591, 941, 941, 1001, 1001, 1041, 1041, 1047, 1047], "q = (1/2, 0, 0)": [26, 26, 30, 30, 52, 52, 63, 63, 80, 80, 93, 93, 117, 117, 121, 121, 124, 124, 127, 127, 132, 132, 132, 132, 157, 157, 160, 160, 178, 178, 191, 191, 207, 207, 213, 213, 227, 227, 235, 235, 278, 278, 296, 296, 309, 309, 311, 311, 334, 334, 340, 340, 378, 378, 385, 385, 417, 417, 446, 446, 468, 468, 475, 475, 519, 519, 550, 550, 556, 556, 569, 569, 571, 571, 598, 598, 939, 939, 991, 991, 1033, 1033, 1075, 1075], "q = (1/2, 1/2, 0)": [34, 34, 58, 58, 71, 71, 82, 82, 87, 87, 89, 89, 111, 111, 116, 116, 120, 120, 129, 129, 144, 144, 158, 158, 165, 165, 169, 169, 177, 177, 182, 182, 187, 187, 205, 205, 215, 215, 228, 228, 247, 247, 280, 280, 328, 328, 355, 355, 368, 368, 375, 375, 388, 388, 409, 409, 416, 416, 435, 435, 446, 446, 503, 503, 516, 516, 536, 536, 544, 544, 556, 556, 582, 582, 592, 592, 939, 939, 999, 999, 1045, 1045, 1052, 1052], "q = (0, 0, 1/2)": [46, 46, 63, 63, 72, 72, 84, 84, 86, 86, 91, 91, 95, 95, 121, 121, 128, 128, 146, 146, 146, 146, 153, 153, 164, 164, 173, 173, 179, 179, 183, 183, 186, 186, 202, 202, 214, 214, 227, 227, 243, 243, 311, 311, 312, 312, 346, 346, 349, 349, 382, 382, 389, 389, 412, 412, 423, 423, 424, 424, 446, 446, 498, 498, 510, 510, 544, 544, 549, 549, 567, 567, 573, 573, 596, 596, 942, 942, 1002, 1002, 1045, 1045, 1045, 1045], "q = (1/2, 0, 1/2)": [47, 47, 64, 64, 71, 71, 80, 80, 83, 83, 94, 94, 104, 104, 114, 114, 132, 132, 138, 138, 147, 147, 158, 158, 164, 164, 173, 173, 178, 178, 180, 180, 194, 194, 196, 196, 213, 213, 228, 228, 243, 243, 310, 310, 312, 312, 344, 344, 350, 350, 382, 382, 390, 390, 410, 410, 421, 421, 425, 425, 446, 446, 498, 498, 510, 510, 543, 543, 552, 552, 566, 566, 571, 571, 597, 597, 942, 942, 1001, 1001, 1041, 1041, 1050, 1050]}, "dispersion_cm-1": {"(ζ, 0, 0)": {"ζ = 0": [0, 0, 0, 39, 43, 46, 57, 76, 83, 89, 94, 99, 110, 112, 116, 119, 123, 123, 130, 132, 132, 132, 140, 142, 147, 157, 160, 161, 174, 178, 178, 202, 205, 211, 211, 214, 221, 231, 235, 236, 275, 283, 295, 297, 306, 309, 310, 314, 333, 336, 339, 341, 377, 379, 381, 389, 416, 417, 445, 447, 467, 469, 475, 476, 519, 519, 549, 550, 558, 562, 563, 566, 572, 573, 598, 598, 939, 939, 991, 992, 1033, 1033, 1075, 1075], "ζ = 1/4*": [14, 16, 32, 35, 40, 49, 56, 76, 82, 87, 92, 93, 109, 114, 118, 120, 124, 126, 130, 130, 132, 132, 135, 136, 152, 157, 160, 160, 175, 178, 182, 201, 204, 210, 212, 213, 223, 230, 235, 236, 276, 281, 296, 297, 308, 309, 310, 313, 333, 335, 339, 341, 377, 378, 382, 388, 416, 417, 446, 447, 467, 468, 475, 476, 519, 519, 550, 550, 557, 559, 567, 567, 571, 572, 598, 598, 939, 939, 991, 992, 1033, 1033, 1075, 1075], "ζ = 1/2": [26, 26, 30, 30, 52, 52, 63, 63, 80, 80, 93, 93, 117, 117, 121, 121, 124, 124, 127, 127, 132, 132, 132, 132, 157, 157, 160, 160, 178, 178, 191, 191, 207, 207, 213, 213, 227, 227, 235, 235, 278, 278, 296, 296, 309, 309, 311, 311, 334, 334, 340, 340, 378, 378, 385, 385, 417, 417, 446, 446, 468, 468, 475, 475, 519, 519, 550, 550, 556, 556, 569, 569, 571, 571, 598, 598, 939, 939, 991, 991, 1033, 1033, 1075, 1075]}, "(0, ζ, 0)": {"ζ = 0": [0, 0, 0, 37, 43, 46, 56, 71, 76, 94, 95, 99, 108, 110, 116, 119, 123, 123, 130, 131, 132, 132, 140, 142, 147, 153, 160, 161, 174, 178, 192, 202, 205, 208, 213, 215, 221, 229, 235, 236, 249, 275, 295, 297, 306, 309, 310, 314, 333, 336, 339, 369, 377, 379, 388, 415, 416, 445, 447, 452, 467, 469, 474, 478, 504, 519, 549, 550, 557, 558, 563, 571, 573, 580, 589, 598, 939, 939, 991, 1000, 1033, 1040, 1059, 1075], "ζ = 1/4*": [18, 37, 41, 57, 57, 63, 70, 82, 83, 91, 95, 98, 99, 105, 110, 111, 112, 119, 134, 135, 141, 143, 146, 149, 152, 155, 160, 165, 175, 181, 188, 192, 200, 202, 206, 210, 224, 227, 228, 228, 246, 257, 285, 286, 319, 322, 328, 331, 348, 350, 368, 371, 382, 384, 414, 416, 418, 436, 444, 450, 452, 462, 464, 494, 501, 512, 541, 549, 552, 555, 557, 561, 582, 583, 587, 598, 939, 939, 996, 1000, 1039, 1041, 1058, 1062], "ζ = 1/2": [18, 39, 58, 60, 74, 75, 81, 83, 86, 89, 90, 93, 94, 101, 117, 119, 120, 126, 134, 136, 139, 148, 149, 155, 167, 169, 172, 173, 176, 179, 180, 180, 188, 189, 192, 211, 217, 220, 225, 226, 245, 248, 280, 281, 326, 331, 355, 356, 361, 372, 375, 378, 385, 389, 409, 410, 413, 420, 431, 440, 445, 445, 493, 511, 512, 517, 535, 541, 542, 547, 555, 557, 582, 583, 587, 595, 939, 939, 998, 1000, 1040, 1049, 1051, 1056]}, "(0, 0, ζ)": {"ζ = 0": [0, 0, 0, 37, 43, 46, 56, 57, 76, 89, 99, 102, 108, 110, 116, 119, 123, 123, 130, 131, 132, 133, 141, 142, 147, 153, 160, 162, 178, 178, 190, 202, 205, 208, 211, 214, 221, 229, 235, 236, 249, 275, 297, 306, 309, 310, 311, 314, 333, 339, 341, 345, 377, 381, 388, 415, 417, 445, 447, 452, 466, 469, 475, 478, 504, 519, 550, 550, 557, 562, 563, 568, 572, 583, 589, 598, 939, 941, 992, 1006, 1033, 1040, 1052, 1075], "ζ = 1/4*": [28, 43, 53, 54, 58, 62, 67, 76, 77, 85, 94, 104, 108, 109, 115, 117, 121, 127, 131, 134, 137, 143, 143, 147, 151, 155, 162, 165, 178, 183, 191, 193, 196, 202, 204, 208, 223, 226, 228, 231, 246, 253, 305, 307, 315, 317, 327, 332, 341, 343, 346, 353, 388, 394, 413, 415, 424, 437, 447, 448, 454, 454, 456, 496, 503, 507, 548, 551, 556, 556, 561, 569, 571, 579, 591, 600, 941, 941, 998, 1005, 1037, 1040, 1050, 1061], "ζ = 1/2": [46, 46, 63, 63, 72, 72, 84, 84, 86, 86, 91, 91, 95, 95, 121, 121, 128, 128, 146, 146, 146, 146, 153, 153, 164, 164, 173, 173, 179, 179, 183, 183, 186, 186, 202, 202, 214, 214, 227, 227, 243, 243, 311, 311, 312, 312, 346, 346, 349, 349, 382, 382, 389, 389, 412, 412, 423, 423, 424, 424, 446, 446, 498, 498, 510, 510, 544, 544, 549, 549, 567, 567, 573, 573, 596, 596, 942, 942, 1002, 1002, 1045, 1045, 1045, 1045]}}, "density_of_states": {"bin_width_cm-1": 100, "percent_of_modes": [14, 26, 11, 14, 12, 14, 0, 0, 0, 3, 6]}, "mean_frequency_cm-1": 348, "mean_frequency_by_element_cm-1": {"Pr": 145, "P": 636, "O": 445, "Cl": 101}, "debye_temperature_of_the_mean_frequency_K": 668, "widest_gap_cm-1": 339, "branch_groups": [{"branches": 40, "range_cm-1": [0, 236], "kinetic_energy_percent": {"Pr": 57, "O": 24, "Cl": 15}}, {"branches": 36, "range_cm-1": [243, 600], "kinetic_energy_percent": {"O": 91}}, {"branches": 2, "range_cm-1": [939, 942], "kinetic_energy_percent": {"O": 96}}, {"branches": 2, "range_cm-1": [991, 1008], "kinetic_energy_percent": {"O": 59, "P": 41}}, {"branches": 4, "range_cm-1": [1033, 1075], "kinetic_energy_percent": {"O": 58, "P": 42}}], "zero_point_energy_meV_per_atom": 64.8, "vibrational_free_energy_meV_per_atom": {"50 K": 64, "100 K": 62, "200 K": 49, "298 K": 29, "600 K": -70, "1000 K": -256}, "vibrational_entropy_J_per_K_mol_atoms": {"50 K": 2.6, "100 K": 7.4, "200 K": 16.3, "298 K": 23.4, "600 K": 38.3, "1000 K": 50.4}, "isochoric_heat_capacity_J_per_K_mol_atoms": {"50 K": 4.6, "100 K": 9.7, "200 K": 16.0, "298 K": 19.3, "600 K": 23.0, "1000 K": 24.2}, "isochoric_specific_heat_at_298_K_J_per_g_K": 0.356, "mean_on_site_force_constant_N_per_m": {"Pr": 225, "P": 992, "O": 241, "Cl": 30}, "rms_displacement_along_one_axis_at_298_K_Å": null, "rms_displacement_along_one_axis_at_0_K_Å": null, "rms_displacement_by_axis_at_298_K_Å": null}, "structure": {"cell": {"a": 13.161, "b": 5.824, "c": 5.885}, "sites": [["Pr", "4b", 0.1599, 0.0116, 0], ["Pr", "4b", 0.1668, 0.4927, 0.4717], ["P", "2a", 0, 0.5271, 0.9393], ["O", "2a", 0, 0.4392, 0.69], ["O", "2a", 0, 0.7919, 0.9326], ["O", "4b", 0.0944, 0.4359, 0.064], ["O", "4b", 0.2335, 0.7548, 0.7406], ["O", "4b", 0.2531, 0.7589, 0.2329], ["Cl", "2a", 0, -0.0221, 0.4057]], "relaxed_in": "r²SCAN", "starting_structure": "a calculated one from the Materials Project"}, "ground_state": {"method": "r²SCAN", "program": "our DFT code", "energy_above_hull_meV_per_atom": 2, "magnetic_order_without_4f_moments": "none"}, "notes_on_the_results": {"notes": ["The optical frequencies at Γ are without the shift of the longitudinal modes, which takes none above the highest.", "The zone's boundary is listed only where a wave doubles the cell. The softest mode there has 56% of its kinetic energy on Cl, 24% on Pr and 15% on O. Cl moves furthest.", "A mode at Γ or on the zone's boundary is too soft, beside the calculation's noise, to be sure of its frequency or that it's real, so the displacements are unsettled and may be far off, and the sums at 50 to 200 K are less sure than the rest.", "The remaining notes are on the crystal's structure and ground state.", "The crystal's relaxation moved far from the starting structure."]}, "run_times": {"this_property": ["Our DFT code, r²SCAN single point (28 atoms, 32 k-points): 39 s on 4 vCPUs (AMD EPYC).", "Our DFT code, r²SCAN single point, 199 runs: from 12 s (28 atoms, 32 k-points) to 60 s (56 atoms, 16 k-points) on 16 vCPUs, summing to 1.8 h.", "Our DFT code, r²SCAN DFPT permittivity and Born charges with their ground state (28 atoms, 24 k-points, 96-point k-mesh for the field's response in a reduced basis): 4.2 min on 16 vCPUs (AMD EPYC).", "phonopy, phonon spectrum and thermal properties from given force constants (28 atoms): 9 s on 4 vCPUs (Intel Xeon).", "phonopy, phonon density of states from given force constants (28 atoms): 2 s on 4 vCPUs (Intel Xeon).", "phonopy, phonon dispersion from given force constants (28 atoms): 2 s on 4 vCPUs (Intel Xeon).", "Together these used 30 vCPU-hours."]}}